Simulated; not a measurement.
{"formula": "La2FeSnO6", "space_group": "R-3", "property": "refractive index and optical absorption", "method": {"name": "r²SCAN+U by independent particles, moved to HSE06's gap, without excitons, local fields, phonons or spin–orbit coupling", "program": "dft", "known_error": "We have no test on magnets, and in our tests on 54 other crystals with direct gaps over 1.2 eV, it missed the refractive index measured below the gap by 3% on average."}, "notes": ["In a magnet one shift for all transitions is crude, and those within an ion's own shell, which colour many such crystals, are missing. r²SCAN+U misplaces the f levels of La, so the transitions from or to them are unreliable.", "The onsets share the error of HSE06's gap. In our tests on 44 magnetic insulators of 3d metals, HSE06 missed the measured gap, mostly an edge of absorption, by 0.7 eV on average, and was usually too wide.", "The remaining notes are on the crystal's structure and ground state.", "In our tests on oxides, the gap in r²SCAN with a U missed measured ones by 0.5 eV on average, and was about as often too wide as too narrow.", "r²SCAN+U can choose the wrong magnetic order, or give one to a crystal that really has none."], "caution": "Some of these results are doubtful; see the notes after them.", "structure": {"cell": {"a": 5.811, "c": 13.518}, "sites": [["La", "6c", 0, 0, 0.2489], ["Fe", "3a", 0, 0, 0], ["Sn", "3b", 0, 0, 0.5], ["O", "18f", 0.0113, 0.4146, 0.2514]], "relaxed_in": "r²SCAN+U (U = 2.5 eV on Fe)", "starting_structure": "a calculated one from the Alexandria database"}, "values": {"refractive_index_at_long_wavelengths": 2.11, "electronic_permittivity": 4.44, "refractive_index_at_589_nm": 2.16, "refractive_index_at_589_nm_by_polarisation": {"across c": 2.18, "along c": 2.13}, "birefringence_at_long_wavelengths": 0.048, "birefringence_at_589_nm": 0.044, "abbe_number": 28, "onset_of_direct_absorption_at_1_per_μm_eV": 3.62, "onset_above_band_gap_eV": 0.6, "onset_of_direct_absorption_at_10_per_μm_eV": 4.86, "direct_absorption_at_589_nm_per_μm": 0, "efficiency_of_an_ideal_solar_cell_0.5_μm_thick_by_direct_absorption_percent": 1.3}, "ground_state": {"method": "r²SCAN+U", "program": "dft", "energy_above_hull_meV_per_atom": 49, "magnetic_order": "antiferromagnetic"}, "notes_on_the_results": {"notes": ["Every transition is moved up by 0.50 eV, which makes the least direct gap 3.12 eV, as in HSE06. The band gap in HSE06 is 3.02 eV, and without phonons nothing is absorbed between the two.", "The transition across r²SCAN+U's least direct gap is forbidden or nearly so: its Kane energy 2|p|²/m is under 0.01 eV. The first transition at that point whose mean Kane energy is 1 eV or more lies 2.20 eV higher.", "Direct absorption that is under 1 per μm, but can still matter in a thick piece, begins at the least direct gap of 3.12 eV.", "Some polarisation reaches 1 per μm at 3.33 eV, and at 3.74 eV all of them do, a spread of 0.41 eV. By axis, it is first reached at 3.73 eV across c and 3.33 eV along c. In between, the strongest absorption falls back to 1.3 per μm, at 3.50 eV.", "Up to 10 eV, the mean ε₂, smoothed by 0.1 eV, has peaks of 0.57 at 3.8 eV, 5.1 at 6.7 eV and 6.3 at 8.3 eV.", "Sunlight (AM1.5G) offers 1.7 mA/cm² above the band gap of 3.02 eV, of which a film 500 nm thick on a mirror, with no reflection at its front, absorbs 0.5 by direct transitions. With only the radiative loss of a perfect absorber with that gap, a film's efficiency would be 1.3%.", "The order of its spins splits polarisations that the given structure makes alike, so the spread of the onsets is unsure, and the birefringence may owe something to that order.", "The remaining notes are on the crystal's structure and ground state.", "The lowest calculated mixture of competing phases rests on the fitted energy of Fe, with which that metal's compounds are usually off by 0.1 eV for each of its atoms, and seldom by over 0.3. Alloys and other metal-rich compounds of Fe are left out in r²SCAN+U, and one of them might lower the mixture."]}, "run_times": {"this_property": ["HSE06 single point with band energies, 2 runs (20 atoms, 30 k-points, bands at 7 k-points, spin-polarised): 68 s each on 16 vCPUs (AMD EPYC).", "PBEsol+U single point, 2 runs (20 atoms, 12 k-points, spin-polarised): 11 s each on 4 vCPUs (AMD EPYC).", "PBEsol+U search for the lowest filling of the orbitals (20 atoms, 12 k-points, spin-polarised, light settings): 17 s on 4 vCPUs (AMD EPYC).", "r²SCAN+U single point with independent-particle optics (20 atoms, 162 k-points, 204 bands, k·p interpolation between the k-points, spin-polarised): 2.5 min on 16 vCPUs (AMD EPYC).", "r²SCAN+U single point with independent-particle optics (20 atoms, 162 k-points, 1 k-point for the optics, 90 empty bands, spin-polarised): 2.8 min on 16 vCPUs (AMD EPYC).", "Together these used 2.1 vCPU-hours."]}}